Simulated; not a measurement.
{"formula": "Ca3Ni2In7", "space_group": "Cmmm", "property": "plasma frequency and Fermi velocity", "method": {"name": "r²SCAN", "program": "The DFT code and BoltzTraP2 26.3.1", "known_error": "In our tests on 28 metals, its plasma frequencies missed the measured ones by 13% in the median and were mostly too high, most of all in the magnets Fe and FeSn, at 1.7 and 2.6 times the measured."}, "notes": ["BoltzTraP2 interpolated the bands from 4236 irreducible k-points. The sums over the Fermi surface are at 300 K, without spin–orbit coupling. The plasma frequency is Drude's, unscreened. All electrons are taken to have one mean free path λ, which isn't calculated. Correlations that make electrons heavier are left out."], "values": {"plasma_frequency_eV": 3.89, "rms_fermi_velocity_1e5_m_per_s": 5.64, "resistivity_times_mean_free_path_1e-16_ohm_m2": 19.8, "lowest_plasma_frequency_eV": 3.06, "highest_plasma_frequency_eV": 4.25, "resistivity_times_mean_free_path_along_best_axis_1e-16_ohm_m2": 16.5, "resistivity_times_mean_free_path_along_worst_axis_1e-16_ohm_m2": 31.5}, "structure": {"cell": {"a": 4.662, "b": 26.79, "c": 4.63}, "sites": [["Ca", "2a", 0, 0, 0], ["Ca", "4j", 0, 0.3187, 0.5], ["Ni", "4i", 0, 0.1241, 0], ["In", "2c", 0.5, 0, 0.5], ["In", "4i", 0, 0.2176, 0], ["In", "4i", 0, 0.4129, 0], ["In", "4j", 0, 0.0869, 0.5]], "relaxed_in": "r²SCAN", "starting_structure": "a calculated one from the Alexandria database"}, "ground_state": {"method": "r²SCAN", "program": "dft", "energy_above_hull_meV_per_atom": 77, "magnetic_order": "none"}, "notes_on_the_results": {"notes": ["The plasma frequency is 4.25 eV along a, 4.24 along c and 3.06 along b, with a root mean square of 3.89. On their own k-mesh, these sums have 0.44 states per eV and atom at the Fermi level.", "The resistivity times λ is 16.5 × 10⁻¹⁶ Ω m² along a, 17.0 along c and 31.5 along b, with a harmonic mean of 19.8.", "The remaining notes are on the crystal's structure and ground state.", "The crystal's relaxation began in space group P2/m with 12 atoms in the primitive cell, and ended within 0.03 Å of the higher symmetry of space group Cmmm."]}, "run_times": {"this_property": ["r²SCAN single point with band energies, 12 runs (12 atoms, 168 k-points): from 16 s (bands at 80 k-points) to 76 s (bands at 1,412 k-points) on 16 vCPUs, summing to 9.0 min.", "BoltzTraP2, band interpolation and Boltzmann transport, 4 runs (12 atoms, 10 bands): from 3 s (80 irreducible k-points) to 13 s (1,562 irreducible k-points) on 4 vCPUs (AMD EPYC), summing to 28 s.", "BoltzTraP2, band interpolation and Boltzmann transport (12 atoms, 10 bands, 4,236 irreducible k-points): 47 s on 32 vCPUs (Intel Xeon).", "Together these used 2.8 vCPU-hours."]}}